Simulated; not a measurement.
{"formula": "YIrH5", "space_group": "Immm", "property": "orbital make-up of the electronic states", "method": {"name": "r²SCAN, with Löwdin's projections of the states", "program": "our DFT code", "known_error": "In our tests on 61 crystals, our DFT code and VASP agreed within 0.05 eV on a centre and 1 point on a share nine times in ten, but another choice of orbitals often changes a share by 10 to 60% of itself, and typically moves a centre by 0.1 eV, or by 0.3 for an early metal's d and 0.7 for a metal's p."}, "notes": ["Our DFT code projects the states on free atoms' orbitals, made orthogonal by Löwdin's method, and our own script averages over energy, so counts and shares are approximate.", "A shell's centre is the mean energy of the middle 80% of its filled states, over all its element's atoms, and its marks are the means around their 10% and 90% points. Its count includes its share of the bonds, so a formally empty shell has one too.", "Energies are from the Fermi level, and states are counted down to −12 eV, or −17 for Y 4d. A shell may have gaps between its marks, so its centre is a mean and needn't be a level. Weight in a distant band can pull a mark far out, and the centre too.", "Densities of states are of both spins, and are converged to about 5%, except beside narrow peaks and in dips. Those at the Fermi level are averaged over about 0.1 eV, so beside a steep edge they take in its tail.", "The rest of the states lies in shells that aren't named, such as most elements' outer s, or in no orbital, as between the atoms. Most metals' empty p shells aren't projected on, so their neighbours' counts and shares take in part of that weight.", "The d shell of Y is wide enough to take in part of the neighbours' states, so its weight in the filled states and at the Fermi level can be too high.", "These states are calculated without spin–orbit coupling, which would split Ir 5d."], "values": {"filled_shells": {"Y 4d": {"electrons_per_atom": 1.8, "centre_eV": -5.18, "lower_mark_eV": -8.2, "upper_mark_eV": -2.3}, "Ir 5d": {"electrons_per_atom": 8.1, "centre_eV": -4.04, "lower_mark_eV": -7.6, "upper_mark_eV": -2.4}, "H 1s": {"electrons_per_atom": 1.2, "centre_eV": -6.14, "lower_mark_eV": -9.0, "upper_mark_eV": -3.3}}, "states_at_the_fermi_level_per_eV_per_atom": 0.058, "mean_states_per_eV_per_atom_in_ranges_from_the_fermi_level": {"−1.5 to 0 eV": 0.051, "−0.3 to 0 eV": 0.054, "0 to 0.3 eV": 0.062, "0 to 1.5 eV": 0.15}, "shares_at_the_fermi_level_percent": {"Ir 5d": 39, "Y 4d": 35, "H 1s": 16, "the rest": 10}, "states_at_the_fermi_level_per_eV_per_atom_of_its_element": {"Y 4d": 0.14, "Ir 5d": 0.16, "H 1s": 0.013}}, "structure": {"cell": {"a": 3.868, "b": 4.671, "c": 6.755}, "sites": [["Y", "2a", 0, 0, 0], ["Ir", "2c", 0.5, 0.5, 0], ["H", "2d", 0.5, 0, 0.5], ["H", "8l", 0, 0.2582, 0.3321]], "relaxed_in": "r²SCAN", "starting_structure": "a calculated one from the Alexandria database"}, "ground_state": {"method": "r²SCAN", "program": "our DFT code", "energy_above_hull_meV_per_atom": 20, "magnetic_order": "none"}, "notes_on_the_results": {"notes": ["Within 1.5 eV of the Fermi level the density of states, per eV and atom and averaged over about 0.1 eV, is highest (0.37) at the upper end of that range. Within 1.5 eV of the Fermi level it is lowest (0.049) at −0.95 eV."]}, "run_times": {"this_property": ["Our DFT code, r²SCAN single point with density of states (7 atoms, 12×12×12 k-mesh, 22×22×22 k-mesh for the density of states): 32 s on 16 vCPUs (Intel Xeon)."]}}